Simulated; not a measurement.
{"formula": "CrHf3S8", "space_group": "R-3m", "property": "band gap", "method": {"name": "HSE06, without phonons or spin–orbit coupling", "program": "dft", "known_error": "In our tests HSE06 left no gap in two magnets that are measured to have one of about 1 eV or more."}, "notes": ["The calculation keeps the crystal's symmetry, so it could miss a gap that needs orbitals or charges to order, or atoms to pair.", "The remaining notes are on the crystal's structure and ground state.", "Without a U, r²SCAN+rVV10 can turn an insulating sulfide or selenide with moments into a metal, as r²SCAN did GaV₄S₈ in our tests, though most such metals had no gap in HSE06 either.", "r²SCAN+rVV10 can give a metal moments that are too large, or that the real one lacks, and can choose the wrong order."], "caution": "The crystal's structure or ground state is in some doubt; see the notes after the results.", "structure": {"cell": {"a": 7.136, "c": 17.612}, "sites": [["Cr", "3a", 0, 0, 0], ["Hf", "9e", 0.5, 0, 0], ["S", "6c", 0, 0, 0.25], ["S", "18h", 0.1605, 0.8395, 0.08]], "relaxed_in": "r²SCAN+rVV10", "starting_structure": "a calculated one from the Alexandria database"}, "values": {"band_gap_eV": 0.0}, "ground_state": {"method": "r²SCAN+rVV10", "program": "dft", "energy_above_hull_meV_per_atom": 92, "band_gap_eV": 0.0, "band_gap_with_spin_orbit_eV": 0.0, "magnetic_order": "antiferromagnetic", "kind_of_order_is_decided_in_this_method": false}, "notes_on_the_results": {"notes": ["The remaining notes are on the crystal's structure and ground state.", "The magnetic order is undecided, since the lowest states are too close to rank with confidence.", "The ground state's Fermi level lies about 0.3 eV below a gap of about 1.3 eV, with 2 holes between them for every 24 atoms."]}, "run_times": {"this_property": ["HSE06 single point with band energies, 2 runs (24 atoms, 32 k-points, bands at 4 k-points, spin-polarised): 84 s to 2.7 min each on 32 vCPUs.", "PBEsol+U single point, 6 runs (24 atoms, 4 k-points, spin-polarised): 7 to 11 s each on 4 vCPUs, summing to 58 s.", "PBEsol+U search for the lowest filling of the orbitals (24 atoms, 4 k-points, spin-polarised, light settings): 9 s on 4 vCPUs (Intel Xeon).", "Together these used 2.2 vCPU-hours."]}}